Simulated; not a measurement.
{"formula": "Sn2S3", "space_group": "Pnma", "property": "relaxed structure and ground state", "method": {"name": "LDA", "program": "dft", "in_general": "The crystal is relaxed with density functional theory in a plane-wave PAW code, using LDA, the local density approximation, with spin. DFT starts from a learned potential's guess (PET-MAD or PET-OMat) where that lies near the starting structure, and from the starting structure too where the guess goes far. A few collinear magnetic orders are tried wherever a moment survives, and the relaxation keeps the starting symmetry unless such an order lowers it. All this is at 0 K, for perfectly ordered crystals, without zero-point energy, spin–orbit coupling, a Hubbard U or long-range dispersion forces.", "caveats": ["Its PAW files were made for PBE, and in tests two programs' LDA formation energies typically differed by 0.01 eV per atom, and by 0.02 in oxides."]}, "values": {"volume_Å3_per_atom": 21.99, "density_g_per_cm3": 5.04, "formation_energy_eV_per_atom": -0.459, "band_gap_eV": 0.27, "least_direct_gap_eV": 0.31, "magnetic_order": "none"}, "structure": {"cell": {"a": 8.606, "b": 3.754, "c": 13.613}, "sites": [["Sn", "4c", -0.0005, 0.25, 0.1707], ["Sn", "4c", 0.17, 0.25, 0.552], ["S", "4c", 0.0172, 0.25, 0.3901], ["S", "4c", 0.1523, 0.25, 0.992], ["S", "4c", 0.2965, 0.25, 0.7163]], "relaxed_in": "LDA", "starting_structure": "a measured one from the Crystallography Open Database", "before_relaxation": {"space_group": "Pnma", "cell": {"a": 8.878, "b": 3.751, "c": 14.02}, "sites": [["Sn", "4c", 0.0149, 0.25, 0.1694], ["Sn", "4c", 0.1649, 0.25, 0.552], ["S", "4c", 0.0195, 0.25, 0.3936], ["S", "4c", 0.1612, 0.25, 0.9952], ["S", "4c", 0.2863, 0.25, 0.7125]]}}, "measured": ["Measured at an unlisted temperature: a = 8.878 Å, b = 3.751 Å and c = 14.020 Å (Kniep et al., Acta Crystallographica B, 1982; COD 9011236). The relaxed volume is 5.8% smaller. In the measured cell, the relaxed fractional coordinates put every atom within 0.14 Å of its measured place."], "notes_on_the_results": {"notes": ["Relaxed Sn₂S₃: space group Pnma, 20 atoms in the primitive cell, 21.99 Å³ per atom, 5.04 g/cm³", "Neighbours: Sn1 has 6 S at 2.64 to 3.18 Å [2 more S at 3.52 Å]. Sn2 has 6 S at 2.49 to 2.60 Å [SnS₆ octahedron, angles 86 to 95°]. S1 has 4 Sn (1 at 2.57, 2 at 2.60 and 1 at 2.99 Å). S2 has 5 Sn (2 at 2.56, 1 at 2.77 and 2 at 3.18 Å). S3 has 3 Sn (1 at 2.49 and 2 at 2.64 Å). The shortest Sn–Sn distance is 3.75 Å.", "Formation energy: −0.459 eV per atom, from white Sn (space group I4_1/amd; LDA puts this form 18 meV per atom lower than grey Sn) and orthorhombic S₈ (space group Fddd).", "Magnetism: no moments survive from a start with parallel spins.", "Band gap (LDA): 0.27 eV, indirect, from a point near k = (0.13, 0, 0.03) to a point near k = (0, 0, 0.44). At their nearest, the two edges' k-points lie 0.21 Å⁻¹ apart. The least direct gap is 0.31 eV, at a point near k = (0.01, 0, 0.39). Here k is in the reciprocal axes of the conventional cell."]}, "run_times": {"this_calculation": ["LDA single point, 3 runs (20 atoms): from 10 s (20 k-points, spin-polarised) to 13 s (36 k-points, spin-polarised, light settings) on 4 vCPUs, summing to 33 s.", "LDA relaxation, 2 runs (20 atoms): 6 s (84 k-points, 2 steps) and 10 s (42 k-points, 10 steps) on 16 vCPUs (AMD EPYC).", "LDA single point with band energies (20 atoms, 60 k-points, bands at 88 k-points): 22 s on 16 vCPUs (Intel Xeon).", "LDA single point with band energies, 4 runs (20 atoms, 60 k-points): from 18 s (bands at 10 k-points) to 26 s (bands at 27 k-points) on 4 vCPUs (Intel Xeon), summing to 88 s.", "Together these used 18 vCPU-minutes."]}}